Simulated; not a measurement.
{"formula": "GaAs", "space_group": "F-43m", "property": "thermal expansion", "method": {"name": "the quasi-harmonic approximation to first order (Grüneisen's relation), by finite displacements in r²SCAN", "program": "The DFT code for the forces and stresses, with our own scripts for the phonons and their sums", "known_error": "In our test of r²SCAN on 31 insulators without moments, mostly simple and all bonded in three dimensions, the mean coefficient near 300 K was typically 9% from the measured one, and nine in ten were within 20%."}, "notes": ["The phonons are frozen waves at 6 special wavevectors, in supercells of up to 12 atoms, with the crystal pulled and pushed by up to 0.8%.", "The modes and the stiffness are kept as at 0 K, so above 300 K a real crystal's coefficient usually rises further than these do.", "The full quasi-harmonic approximation, which lets the crystal soften as it swells, tends to overshoot in insulators. Here it takes each frequency as a straight line in the strain, which raised its value by 1 to 8% in our test on seven cubic crystals.", "In our test, a finer set of wavevectors typically moved the Grüneisen parameter of a group of modes by under 0.1, but by up to 0.4, and its mean frequency by up to 6%.", "Left out are defects, melting and other changes of phase, and any anharmonicity beyond the modes' shift with strain.", "A mean coefficient is over the directions, and at one temperature unless a range is named. The bulk moduli are Reuss's bound. Those at 0 and 300 K are the static lattice's at those temperatures' volumes, so they have only the softening that comes from swelling. The modes are grouped by frequency, and their Grüneisen parameters are weighted by heat capacity. Those, the thermal pressures and any compliances are at the volume of 0 K with zero-point motion, and the mean coefficient is the thermal pressure over three times the modulus there."], "values": {"mean_linear_expansion_at_300_K_1e-6_per_K": 6.4, "mean_linear_expansion_by_temperature_1e-6_per_K": {"100 K": 2.9, "200 K": 5.6, "300 K": 6.4, "400 K": 6.7, "500 K": 6.9, "700 K": 7.0, "1000 K": 7.1, "1300 K": 7.1}, "mean_linear_expansion_from_300_to_1000_K_1e-6_per_K": 7.0, "fully_quasi_harmonic_expansion_at_300_K_1e-6_per_K": 6.6, "mean_gruneisen_parameter_at_300_K": 0.82, "mean_frequency_by_third_of_the_modes_cm-1": {"lowest": 83, "middle": 201, "highest": 258}, "gruneisen_parameter_by_third_of_the_modes": {"lowest": -0.1, "middle": 1.2, "highest": 1.4}, "part_of_mean_expansion_by_third_of_the_modes_1e-6_per_K": {"lowest": -0.3, "middle": 3.2, "highest": 3.5}, "thermal_pressure_at_300_K_MPa_per_K": 1.4, "zero_point_swelling_percent_of_volume": 0.37, "volume_at_300_K_Å3_per_atom": 22.9, "density_at_300_K_g_per_cm3": 5.24, "static_bulk_modulus_GPa": 72, "bulk_modulus_at_0_K_GPa": 71, "bulk_modulus_at_300_K_GPa": 70, "heat_capacity_at_constant_pressure_at_300_K_J_per_K_mol_atoms": 23.3, "specific_heat_at_300_K_J_per_g_K": 0.322}, "measured": ["The measured bulk modulus is 74.8 GPa (quoted by Toher et al., arXiv:1611.05714, 2016).", "The measured heat capacity is 23.4 J/(K·mol of atoms), at 300 K (quoted by Nath et al., arXiv:1603.06924, 2016).", "The measured linear thermal expansion is 5.71 × 10⁻⁶/K, from room temperature to 130 °C, by thermomechanical analysis, on a substrate wafer (Lee Sanchez et al., Frontiers of Optoelectronics, 2023).", "Measured: Grüneisen parameter 0.75 (high-temperature value, thermal expansion).", "Measured: Grüneisen parameter 0.72 (298 K).", "Measured: bulk modulus 75 GPa (cubic).", "Measured: bulk modulus 75.3 GPa (zincblende).", "Measured: bulk modulus 75.5 GPa (300 K, adiabatic).", "Measured: density 5.31 g/cm³ (zincblende, 300 K).", "Measured: density 5.317 g/cm³ (zincblende, 300 K).", "Measured: density 5.31 g/cm³ (crystalline).", "Measured: heat capacity 50.6 J/(mol K), or 25.3 J/(K·mol of atoms) (zincblende, 300 K).", "Measured: heat capacity 50.6 J/(mol K) (zincblende, 300 K).", "Measured: linear thermal expansion coefficient 5.9 10⁻⁶/K (cubic).", "Measured: linear thermal expansion coefficient 6 10⁻⁶/K (zincblende).", "Measured: linear thermal expansion coefficient 5.73 10⁻⁶/K (295 K).", "Measured: volume 22.59 Å³/atom (diffraction)."], "structure": {"cell": {"a": 5.666}, "sites": [["Ga", "4a", 0, 0, 0], ["As", "4c", 0.25, 0.25, 0.25]], "relaxed_in": "r²SCAN", "starting_structure": "a measured one from the Crystallography Open Database"}, "ground_state": {"method": "r²SCAN", "program": "dft", "energy_above_hull_meV_per_atom": 0, "magnetic_order": "none"}, "notes_on_the_results": {"notes": ["The wavevectors were chosen by the learned potentials PET-OMAD and PET-MAD, which give 6.2 and 7.1 × 10⁻⁶/K for the mean coefficient, on structures that the potentials relaxed and DFT didn't. In our tests such a set typically missed a denser one's mean coefficient by 1%, and one time in ten by 4%.", "Modes with a negative Grüneisen parameter cancel 8% of what the rest adds to the mean coefficient.", "In DFT the crystal passes our test of stability at the wavevectors that give these numbers, near the volume that zero-point motion gives it. It is stable throughout the zone in the learned potentials PET-OMAD, PET-MAD and PET-OMat, on structures that the potentials relaxed and DFT didn't.", "A separate calculation of its harmonic spectrum, by frozen waves, found no imaginary mode at its own wavevectors.", "The remaining notes are on the crystal's structure and ground state.", "At its size, the gap in r²SCAN is typically 20 to 40% too narrow, by our tests, and can be under half the real one."]}, "run_times": {"this_property": ["The learned potential PET-OMAD, relaxation, and quasi-harmonic phonons in supercells (2-atom unit cell): 16 s on 4 vCPUs (AMD EPYC).", "The learned potential PET-MAD, relaxation, and quasi-harmonic phonons in supercells (2-atom unit cell): 25 s on 4 vCPUs (AMD EPYC).", "The learned potential PET-OMat, relaxation, and quasi-harmonic phonons in supercells (2-atom unit cell): 18 s on 4 vCPUs (AMD EPYC).", "r²SCAN single point, 10 runs: from 2 s (2 atoms, 10×10×10 k-mesh) to 71 s (4 atoms, 500 k-points) on 4 vCPUs (Intel Xeon), summing to 2.7 min.", "r²SCAN single point, 34 runs (12 atoms): from 20 s to 81 s (both of those: 200 k-points) on 16 vCPUs (Intel Xeon), summing to 19 min.", "Together these used 5.3 vCPU-hours."]}}